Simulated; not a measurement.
{"series": "Loss of a proton from Cu(II) with n × 1,2,4-triazole, at a net charge of +2", "what_changes": "the number of ligands, n", "about": "These values are gathered from the members' own records, and the series may have further members that aren't given here. A pair of members is compared in the methods that have both. The methods disagree on it if two put it in opposite orders, each by more than any stated margin, and it's otherwise too close to tell if one is within that margin. Signs are counted likewise. A percentage is null where the mean size is within the margin. Agreement between methods doesn't show that they're right.", "quantities": [{"quantity": "pKa, with 12 outer waters", "methods_and_checks": ["Single points in def2-TZVPD and SMD water, with any CCSD(T) in a local approximation (DLPNO) and near its basis limit, on B3LYP-D4's structures and vibrations of the lowest forms that a learned potential proposed, at 25 °C. Any CCSD(T) has ωB97M-V's outer waters. All methods share their arrangements, which scatter by about 6 kJ/mol a solute, so small differences between members may be chance. Against 183 pKa values of complexes and oxoacids that were measured, or follow from measured constants, ωB97M-V's values with 12 outer waters were 1.6 powers of ten off on average (26% of their mean size), with a mean error of −0.3. The other methods' average misses were: PBE0-D3(BJ) 2.2, r²SCAN-D4 2.6, CCSD(T) 2.1 (on 81). Between like-charged cases that differ only in the ion or the ligand, the 1548 changes were off by 55% of their measured mean size, and 90% of the 1221 of a power of ten or more had the right sign. Within one oxidation state, the 563 changes were off by 80% of their measured mean size, and 85% of the 362 of a power of ten or more had the right sign. The check of ωB97M-V, whose marks were 2 powers of ten, 50% and 85%, was missed. "], "members": [{"member": "n = 1", "note": "[Cu(C₂H₃N₃)(H₂O)₅]²⁺ ⇌ [Cu(C₂H₂N₃)(H₂O)₅]⁺ + H⁺.", "ωB97M-V": 4.8, "PBE0-D3(BJ)": 2.9, "r²SCAN-D4": 2.7}, {"member": "n = 2", "note": "[Cu(C₂H₃N₃)₂(H₂O)₃]²⁺ ⇌ [Cu(C₂H₂N₃)(C₂H₃N₃)(H₂O)₃]⁺ + H⁺.", "ωB97M-V": 4.4, "PBE0-D3(BJ)": 2.3, "r²SCAN-D4": 1.8}], "agreement": {"margin": 0.5, "all methods": {"on_each_member's_sign": {"agree": 2, "disagree": 0}, "on_each_pair's_order": {"agree": 0, "disagree": 0, "too_close_to_tell": 1}}, "PBE0-D3(BJ) against ωB97M-V": {"on_each_member's_sign": {"agree": 2, "disagree": 0}, "on_each_pair's_order": {"agree": 0, "disagree": 0, "too_close_to_tell": 1}, "mean_difference": -2.0, "mean_absolute_difference_as_percent_of_the_mean_size": 43.5, "mean_absolute_difference_in_changes_between_members_as_percent_of_their_mean_size": null}, "r²SCAN-D4 against ωB97M-V": {"on_each_member's_sign": {"agree": 2, "disagree": 0}, "on_each_pair's_order": {"agree": 0, "disagree": 0, "too_close_to_tell": 1}, "mean_difference": -2.35, "mean_absolute_difference_as_percent_of_the_mean_size": 51.1, "mean_absolute_difference_in_changes_between_members_as_percent_of_their_mean_size": null}}}, {"quantity": "pKa, with no outer waters", "methods_and_checks": ["Single points in def2-TZVPD and SMD water, with any CCSD(T) in a local approximation (DLPNO) and near its basis limit, on B3LYP-D4's structures and vibrations of the lowest forms that a learned potential proposed, at 25 °C. Each species' form was chosen by ωB97M-V, allowing for outer waters, and so needn't be its lowest without them, or in another method. Against 184 pKa values of complexes and oxoacids that were measured, or follow from measured constants, ωB97M-V's values with no outer waters were 3.7 powers of ten off on average (61% of their mean size), with a mean error of −1.6. The other methods' average misses were: PBE0-D3(BJ) 3.7, r²SCAN-D4 3.6, LC-ωPBE-D3(BJ) 3.8, CCSD(T) 4.3 (on 98). Between like-charged cases that differ only in the ion or the ligand, the 1583 changes were off by 91% of their measured mean size, and 87% of the 1256 of a power of ten or more had the right sign. Within one oxidation state, the 564 changes were off by 118% of their measured mean size, and 85% of the 363 of a power of ten or more had the right sign. The check of ωB97M-V, whose marks were 2 powers of ten, 50% and 85%, was missed. "], "members": [{"member": "n = 1", "note": "[Cu(C₂H₃N₃)(H₂O)₅]²⁺ ⇌ [Cu(C₂H₂N₃)(H₂O)₅]⁺ + H⁺.", "ωB97M-V": 3.9, "PBE0-D3(BJ)": 6.3, "r²SCAN-D4": 4.7, "LC-ωPBE-D3(BJ)": 7.2}, {"member": "n = 2", "note": "[Cu(C₂H₃N₃)₂(H₂O)₃]²⁺ ⇌ [Cu(C₂H₂N₃)(C₂H₃N₃)(H₂O)₃]⁺ + H⁺.", "ωB97M-V": 2.4, "PBE0-D3(BJ)": 4.7, "r²SCAN-D4": 3.2, "LC-ωPBE-D3(BJ)": 5.6}], "agreement": {"margin": 0.5, "all methods": {"on_each_member's_sign": {"agree": 2, "disagree": 0}, "on_each_pair's_order": {"agree": 1, "disagree": 0}}, "PBE0-D3(BJ) against ωB97M-V": {"on_each_member's_sign": {"agree": 2, "disagree": 0}, "on_each_pair's_order": {"agree": 1, "disagree": 0}, "mean_difference": 2.35, "mean_absolute_difference_as_percent_of_the_mean_size": 74.6, "mean_absolute_difference_in_changes_between_members_as_percent_of_their_mean_size": 6.7}, "r²SCAN-D4 against ωB97M-V": {"on_each_member's_sign": {"agree": 2, "disagree": 0}, "on_each_pair's_order": {"agree": 1, "disagree": 0}, "mean_difference": 0.8, "mean_absolute_difference_as_percent_of_the_mean_size": 25.4, "mean_absolute_difference_in_changes_between_members_as_percent_of_their_mean_size": 0.0}, "LC-ωPBE-D3(BJ) against ωB97M-V": {"on_each_member's_sign": {"agree": 2, "disagree": 0}, "on_each_pair's_order": {"agree": 1, "disagree": 0}, "mean_difference": 3.25, "mean_absolute_difference_as_percent_of_the_mean_size": 103.2, "mean_absolute_difference_in_changes_between_members_as_percent_of_their_mean_size": 6.7}}}]}